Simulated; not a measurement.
{"formula": "Li4CoCrO6", "space_group": "C2", "property": "magnetic ground state among collinear orders", "method": {"name": "r²SCAN+U (U = 2.3 eV on Co and 1 eV on Cr)", "program": "dft", "known_error": "On oxides and halides with a U in our tests, it told rightly whether a magnet has a net moment or is an antiferromagnet in 158 of 184, missed measured ordered moments by 0.3 μB on average, and gave an order to 10 of 11 that really have none. Its competing phases and elements may have used any of our builds. Put on one zero, their energies agreed within 0.13 meV per atom in nine of ten, but about one magnetic run in fifty ended in another state."}, "notes": ["The moments are spins alone, and a site's is that within a sphere whose radius is about 0.4 of its atom's shortest bond.", "A label such as O2 counts that element's sites, in the structure's order.", "In our tests on oxides, the gap in r²SCAN with a U missed measured ones by 0.5 eV on average, and was about as often too wide as too narrow."], "caution": "Some of these results are doubtful; see the notes after them.", "values": {"magnetic_order": "ferromagnetic", "kind_of_order_is_decided_in_this_method": false, "net_moment_μB_per_formula_unit": 3.0, "magnetisation_T": 0.36, "site_moments_μB": {"Co": 1.04, "Cr": 1.64, "O2": 0.04, "O3": -0.11}, "list_of_orders": [{"order": "parallel spins", "energy_meV_per_magnetic_atom": 0}, {"order": "spins opposed in none of the Co–Cr pairs at 2.80 Å, none at 2.89 Å, all at 4.94 Å and none at 5.53 Å", "energy_meV_per_magnetic_atom": 0.3}, {"order": "spins opposed in half of the Co–Cr pairs at 2.80 Å, none at 2.89 Å, half at 4.94 Å and none at 5.53 Å", "energy_meV_per_magnetic_atom": 3.9}, {"order": "spins opposed in half of the Co–Cr pairs at 2.80 Å, none at 2.89 Å, half at 4.94 Å and all at 5.53 Å", "energy_meV_per_magnetic_atom": 4.6}, {"order": "spins opposed in all of the Co–Cr pairs at 2.80 Å, none at 2.89 Å, all at 4.94 Å and none at 5.53 Å", "energy_meV_per_magnetic_atom": 8.6}, {"order": "Co opposed to Cr (spins opposed in all of the Co–Cr pairs at 2.80 Å, all at 2.89 Å, all at 4.94 Å and all at 5.53 Å)", "energy_meV_per_magnetic_atom": 11.2}]}, "structure": {"cell": {"a": 4.949, "b": 8.425, "c": 5.008, "beta": 110.14}, "sites": [["Li", "2a", 0, 0, 0], ["Li", "2a", 0, 0.3183, 0], ["Li", "2a", 0, 0.655, 0], ["Li", "2b", 0, 0.1637, 0.5], ["Co", "2b", 0, 0.4907, 0.5], ["Cr", "2b", 0, 0.8341, 0.5], ["O", "4c", 0.2177, 0.658, 0.7249], ["O", "4c", 0.2461, 0.3411, 0.7273], ["O", "4c", 0.2459, 0.4788, 0.2761]], "relaxed_in": "r²SCAN+U (U = 2.3 eV on Co and 1 eV on Cr)", "starting_structure": "a calculated one from the Open Quantum Materials Database"}, "ground_state": {"method": "r²SCAN+U", "program": "dft", "energy_above_hull_meV_per_atom": 61}, "notes_on_the_results": {"notes": ["By their coarse meshes of k-points, the list's energies can be several meV off.", "The magnetic order is undecided, since the lowest states are too close to rank with confidence. The values are for one of them.", "This is the lowest state found from 19 collinear starts. The list's distances and energies, per Co or Cr atom, are from rougher runs with fewer k-points, on the structure relaxed from parallel spins. In the rougher runs, an opposed order at +3.9 meV per Co or Cr atom has a gap in r²SCAN+U that is 0.33 eV wider than parallel spins'. The list leaves out further states, from +7.1 up.", "The electrons with a U may settle in several states, and this is the lowest that a search found in this cell. A run that starts from free atoms' orbitals, with high parallel spins, ends instead in a metal with moments of 2.4 μB. That lies 74 meV per atom above the lowest state that a search of the orbitals finds, with both on a starting guess that a learned potential had relaxed and DFT hadn't."]}}